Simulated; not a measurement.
{"formula": "FeAsP", "space_group": "Pmn2_1", "property": "dielectric response", "method": {"name": "r²SCAN perturbation theory, at 0 K", "program": "dft"}, "notes": ["In our tests on crystals that have gaps under 1.5 eV and no Pb or Bi, the electronic permittivity was up to 40% off.", "The indices and the reflectance, at normal incidence, hold well below the gap and above the vibrations, and the polarisability is by Clausius and Mossotti's relation. A single permittivity is a mean over directions, and the single index and the reflectance follow from the mean electronic permittivity. The principal indices are listed lowest first, and the birefringence is their spread.", "Tensors have x along a and y in the plane of a and b, and a Born tensor is that of the atom at its site's listed position, with a row for each direction of the field.", "The listed frequencies are harmonic, at Γ and transverse, with each degenerate set given once. Stability away from Γ wasn't calculated.", "The static permittivity is for a cell that keeps its shape, so it leaves out any part from a piezoelectric strain.", "The remaining notes are on the crystal's structure and ground state.", "r²SCAN puts the magnetic metals Cr, Fe and Co too low in energy beside many of their compounds, so one that has been made can seem unstable, most of all where that element is among its competing phases."], "caution": "Some of these results are doubtful; see the notes after them.", "values": {"static_permittivity": 33.1, "electronic_permittivity": 20.3, "ionic_permittivity": 12.8, "refractive_index": 4.51, "principal_refractive_indices": [4.315, 4.484, 4.711], "birefringence": 0.395, "reflectance_below_the_gap": 0.406, "electronic_polarisability_Å3_per_formula_unit": 8.54, "static_permittivity_tensor": [[39.9, 0, 0], [0, 29.4, 0], [0, 0, 30.1]], "electronic_permittivity_tensor": [[18.6, 0, 0], [0, 20.1, 0], [0, 0, 22.2]], "born_charges_e": [{"site": "Fe", "mean": -5.81, "tensor": [[-6.81, 0, 0], [0, -5.7, 0.33], [0, 0.82, -4.91]]}, {"site": "As", "mean": 2.75, "tensor": [[3.46, 0, 0], [0, 2.56, 0.27], [0, 0.01, 2.24]]}, {"site": "P", "mean": 3.06, "tensor": [[3.36, 0, 0], [0, 3.13, 0.14], [0, 0.01, 2.67]]}], "infrared_active_frequencies_cm-1": [190, 195, 229, 269, 292, 304, 307, 310, 367, 410, 419, 445], "permittivity_that_each_adds": [2.07, 0.31, 0.35, 0.99, 0.0, 5.01, 0.03, 1.6, 0.46, 0.2, 0.84, 0.95], "other_optical_frequencies_cm-1": [141, 235, 266], "highest_polar_longitudinal_frequency_cm-1": 486}, "structure": {"cell": {"a": 2.797, "b": 5.095, "c": 5.797}, "sites": [["Fe", "2a", 0, 0.2327, 0], ["As", "2a", 0, 0.4207, 0.3725], ["P", "2a", 0, 0.0697, 0.6404]], "relaxed_in": "r²SCAN", "starting_structure": "a calculated one from the Alexandria database"}, "ground_state": {"method": "r²SCAN", "program": "dft", "energy_above_hull_meV_per_atom": 31, "magnetic_order": "none"}, "notes_on_the_results": {"notes": ["The k-mesh may be coarse for the vibrations. It wasn't refined further, since a small error in their forces would change the static permittivity by under 4%.", "The least direct gap is only 0.79 eV in r²SCAN, whose gaps are usually too narrow, so the electronic permittivity and the figures that grow with it may be too large. In our tests r²SCAN's ε∞ was 7% above measurement in GaAs, but 29% in Cu₂O, whose band edge has d states.", "Of the 12.8 that the ions add to the mean permittivity, 5.01 comes from the vibration at 304 cm⁻¹ (kinetic energy 57% P and 42% Fe), 2.07 from that at 190 cm⁻¹ (53% As, 24% P and 23% Fe) and 1.60 from that at 310 cm⁻¹ (53% As and 44% Fe). The polar vibrations' mean frequency, weighted by what each adds and taken over inverse squares, is 273 cm⁻¹.", "The lowest optical vibration's kinetic energy is 98% As, and the highest one's 82% P and 16% Fe.", "The remaining notes are on the crystal's structure and ground state.", "At its size, the gap in r²SCAN is typically 20 to 40% too narrow, by our tests, and can be under half the real one."], "on_the_method": {"known_error": "In our tests against measurements, in r²SCAN, electronic permittivities over 5, in transition metals' compounds, were typically 16% too high (12 crystals), and static ones from 20 to 40 were 16% off (20, mostly measured at room temperature)."}}, "run_times": {"this_property": ["r²SCAN DFPT Γ-point phonons, permittivity and Born charges with their ground state (6 atoms, 480 k-points, further k-points of its own for the field's response): 65 s on 16 vCPUs (Intel Xeon)."]}}